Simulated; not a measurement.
{"formula": "Sr2Hf3O8", "space_group": "C2/m", "property": "point defect", "of": {"defect": "interstitial O"}, "method": {"name": "r²SCAN supercell at one k-point, searched from several starting structures in PBEsol, relaxed in VASP, given its energies by single points in our DFT code, corrected for its size, and set against HSE06's band edges", "program": "VASP 6.6.1 for the supercells' structures, with our DFT code for their energies, our DFT code for the band edges and the permittivity, and pydefect 0.10.1 for the correction", "known_error": "This sort of defect wasn't checked systematically, but donors' levels deeper than 0.1 eV were 0.4 eV from measured ones on average, and anion vacancies' 0.6 eV; formation energies were 0.5 eV off for Schottky and Frenkel pairs, nearly all in halides, and a like calculation of neutral oxygen vacancies was 0.8 eV off. All those tests but the oxygen vacancies' had VASP's energies for the supercells, and not our DFT code's. The cells weren't relaxed again in our DFT code, which would usually change the energies only slightly. A capture's relaxation and emission peak are more sensitive to that."}, "notes": ["Charges from +4 to −2 were calculated, in a supercell of 65 atoms whose images lie 9.9 Å apart. There, at one mean-value k-point, away from Γ, VASP relaxed 25 defect structures with PBEsol, and then, with r²SCAN, the best at each charge that the defect held. A relaxation stops, often at its first step in the second functional, once it is predicted to gain under 4 meV more in the first or 8 meV in the second, and that gain is counted. One that runs out of steps may have up to 50 meV left. The size correction (after Kumagai and Oba) uses a static permittivity of 9.4 to 17.6 by axis.", "The remaining notes are on the crystal's structure and ground state.", "The gap in r²SCAN is typically 20 to 30% too narrow, by our tests."], "caution": "Some of these results are doubtful; see the notes after them.", "structure": {"cell": {"a": 11.859, "b": 6.515, "c": 5.451, "beta": 110.71}, "sites": [["Sr", "4i", 0.2798, 0, 0.8409], ["Hf", "2a", 0, 0, 0], ["Hf", "4h", 0, 0.2629, 0.5], ["O", "4i", 0.0961, 0, 0.4071], ["O", "4i", 0.3969, 0, 0.5445], ["O", "8j", 0.1027, 0.2169, 0.8912]], "relaxed_in": "r²SCAN", "starting_structure": "a calculated one from the Alexandria database"}, "values": {"host_band_gap_eV": 5.95, "stable_charges": [2, 1, 0, -1, -2], "transition_levels": [{"charges": "+2/+1", "above_valence_band_eV": 0.58, "below_conduction_band_eV": 5.37}, {"charges": "+1/0", "above_valence_band_eV": 0.95, "below_conduction_band_eV": 5.0}, {"charges": "0/-1", "above_valence_band_eV": 2.64, "below_conduction_band_eV": 3.31}, {"charges": "-1/-2", "above_valence_band_eV": 3.4, "below_conduction_band_eV": 2.55}], "formation_energy_with_fermi_level_at_valence_band_top_eV": {"+2": 0.3, "+1": 0.88, "0": 1.83, "-1": 4.47, "-2": 7.87}, "formation_energy_with_fermi_level_in_mid_gap_eV": 1.5, "growth_for_these_energies": {"favours_the_defect": "most", "chemical_potentials_from_elements_at_0_K_eV": {"O": -1.1}, "in_equilibrium_with": ["the phases into which the crystal would decompose, in its place", "O₂ gas at 1000 K and 1 bar"]}, "opposite_growth": {"chemical_potentials_from_elements_at_0_K_eV": {"O": -5.67}, "in_equilibrium_with": ["the phases into which the crystal would decompose, in its place", "solid HfO₂ from the Materials Project", "solid Hf₆O (structure by analogy)"], "adds_to_formation_energy_eV": 4.57}, "unpaired_electrons": {"+2": 0, "+1": 1, "0": 0, "-1": 1, "-2": 0}, "capture_of_a_carrier": {"charge_before": 0, "captures": "electron", "zero_phonon_line_eV": 3.31, "relaxation_energy_eV": null, "mean_phonon_energy_meV": null, "huang_rhys_factor": null, "classical_barrier_to_nonradiative_capture_eV": null, "emission_peak_if_radiative_eV": null, "emission_width_at_300_K_eV": null}}, "ground_state": {"method": "r²SCAN", "program": "our DFT code", "energy_above_hull_meV_per_atom": 69, "magnetic_order": "none"}, "notes_on_the_results": {"notes": ["Aligned by the mean electrostatic potential, HSE06's valence-band top lies 0.73 eV below r²SCAN's, and its conduction-band bottom 0.37 eV above r²SCAN's, whose gap is 4.86 eV with the supercell's settings. These values leave out spin–orbit coupling, which hardly changes the ground state's gap. Unless it is said below, a deep level stays put while those edges move, so its depth changes by that edge's shift.", "The formation energies and levels are from single points in our DFT code with r²SCAN, at the same k-point, on the structures that VASP relaxed: the perfect cell's and the defect's at charges of +2, +1, 0, −1 and −2, and also as the trapped hole distorts it. The elements' energies are our DFT code's too, as the chemical potentials are. The structures, the spins, the orbitals that decide which states count and the relaxation that follows a capture are VASP's. So are r²SCAN's own gap and band edges above, and the energy by which the perfect crystal traps a carrier, which therefore compares only roughly with the energies here. Any other structure's energy is VASP's, plus the two codes' difference at the nearest of those charges.", "At a charge of −2, it has 2 Hf at 2.08 Å, 3 O at 2.30 to 2.50 Å and 2 Sr at 2.44 to 2.53 Å, and one O atom has moved 0.9 Å away from it. At a charge of −1, with one unpaired electron and 85% of the atoms' spin on two O, it has 2 Hf at 2.07 to 2.14 Å, 1 O at 2.08 Å and 1 Sr at 2.60 Å, and one O atom has moved 1.2 Å away from it. At a charge of 0, it has 1 O at 1.52 Å, and one O atom has moved 0.9 Å away from it. At a charge of +1, with one unpaired electron and 59% of the atoms' spin on one O, it has 1 O at 1.41 Å. At a charge of +2, it has 2 O at 1.49 to 1.52 Å.", "These energies put the crystal 69 meV per atom above its competing phases of other formulas, so it is taken as level with them, which narrows the chemical potentials' range or fixes them. From its element at 0 K, whatever else that would form, it costs 1.10 eV less.", "At a charge of 0 the defect can capture an electron from the conduction-band bottom, which frees 3.31 eV. The energy that the atoms then give to phonons is uncertain, since before they move the captured carrier may lie partly in a band, so it isn't given, and nor is what follows from it. Any error in HSE06's gap passes into these energies. The electron is taken from its band's edge, though by this method it first traps itself in this crystal, by 0.34 eV, which would lower the zero-phonon line by as much.", "O₂ is taken as no richer than at 1000 K and 1 bar, and all else is at 0 K. With the Fermi level less than 2.01 eV below the conduction-band bottom its energy is below zero, so it would form until it had pushed the Fermi level back. No growth is in equilibrium with so unstable a crystal. Its own atoms' chemical potentials are on average 0.07 eV higher than those that are used, and one element's may be many times that, which would shift the formation energies, but not the levels.", "The level (+2/+1) lies inside r²SCAN's own valence band, and would leave the gap if it moved with that edge to HSE06's. By this method, the last hole at a charge of +2 and +1 is bound hardly more deeply, if at all, than one that traps itself in the perfect crystal, which gains 0.79 eV with its self-interaction avoided. So it may belong or pass to the host, and those charges may not be stable. Each charge's spin was chosen at a k-point that splits degenerate levels, and in PBEsol unless another came close there, so a higher one may be the true one. Only its likeliest places were calculated, so a lower one may have been missed. Only the nearest neighbours are listed, so longer bonds may be left out. HSE06 often makes so wide a gap too narrow, by a few tenths of an eV or, in the widest, by over 2 eV, so levels may lie further from one edge or both than is given, and one just inside the true gap may be missed. The edges' error also passes into the formation energies of charged states, and of those with a shallow or localised carrier."]}, "run_times": {"this_property": ["Our DFT code, r²SCAN single point, 8 runs: from 8 s (13 atoms, 48 k-points) to 74 s (66 atoms, 1 k-point, charged cell) on 4 vCPUs (Intel Xeon), summing to 5.6 min.", "Our DFT code, HSE06 single point with band energies (13 atoms, 30 k-points, bands at 5 k-points): 40 s on 16 vCPUs (AMD EPYC).", "Our DFT code, r²SCAN single point with band energies (13 atoms, 135 k-points, bands at 4 k-points): 20 s on 4 vCPUs (Intel Xeon 6975P-C).", "Our DFT code, r²SCAN DFPT Γ-point phonons, permittivity and Born charges with their ground state (13 atoms, 48 k-points, further k-points of its own for the field's response): 5 s on one H100 GPU.", "pydefect, finite-size charge corrections, 34 runs: 2 to 5 s each on 4 vCPUs, summing to 92 s.", "Our DFT code, r²SCAN single point with band energies (13 atoms, 135 k-points, bands at 15 k-points): 49 s on 4 vCPUs (Intel Xeon).", "Its runs, timed or not, include those on the perfect crystal, and any on an element, but not those behind its hull of competing phases."]}}